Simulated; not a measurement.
{"material": "rutile TiO₂ with 4 Sb for Ti and 1 Ti vacancy in 12 formula units, in the lowest arrangement found, stress-free", "wanted": "its energy against competing phases", "series": ["rutile TiO₂ with 4 M for Ti and 1 Ti vacancy in 12 formula units, in the lowest arrangement found, stress-free: M changes", "rutile TiO₂ with n times 4 Sb for Ti and 1 Ti vacancy, in the lowest arrangement found, stress-free: the share changes"], "method": "Plane-wave PAW DFT in VASP 6.6.1 (a patched build, r10), at 0 K and without spin, in a neutral periodic cell, Ti₇Sb₄O₂₄. It has a cutoff of 600 eV, mostly the GW potentials, a correction for Pulay stress, and 8 k-points, moved a quarter of a step off Γ. The learned potential PET-MAD relaxed all 174 distinct arrangements of the added and missing atoms. It then searched for distortions from 222 shaken starts, and PBEsol relaxed its lowest 6 minima and went on from the lowest. The arrangements had two searches, of which the second and longer favoured symmetric ones, and replaced the first only if PBEsol put it 3 meV per formula unit lower. As the cell repeats, its added Sb atoms form endless sheets of sites under 4.7 Å apart. Each functional relaxed the atoms and the lattice itself, and went on downhill wherever a vibration at Γ was unstable, alone or with a strain, whose stiffness was taken from the learned potential. So only distortions with this cell's period were tried. Each other phase has its own search and relaxations, in a cell and on a k-mesh of its own. The α-PbO₂-type cell had no test of its vibrations in DFT. HSE06's energies are for the r²SCAN+rVV10 structures, as PBEsol's on a fine k-mesh plus the hybrid's change from it on a coarse one.", "definitions": "A formula unit is that of the undoped host, TiO₂, with its share of any added or missing atoms. Energies have no zero-point or thermal part, and no surfaces. A cell's framework is the bonds of the cations on Ti's sites, up to 1.3 times each one's mean length. The cell counts as its phase while it keeps most of the ideal framework's bonds, gains few others, and keeps roughly its shape, so it may be tilted, distorted, or rebuilt around a dopant. Coordinations are Hoppe's effective ones.", "known_errors": ["Against measurements, where the first method is judged by marks that were set beforehand.", "The enthalpy from undoped rutile to anatase, brookite and α-PbO₂-type TiO₂, in r²SCAN+rVV10, PBEsol, the LDA and HSE06: 3 changes are off by 169%, 287%, 240% and 305% of their mean size (mark 50%); the sign is right in 0, 0, 0 and 0 of 3 (mark 100%). That misses.", "Every method here puts undoped anatase, brookite and α-PbO₂-type TiO₂ below rutile, though all three are measured to lie above it.", "In four cases, finer k-meshes moved these energies by up to 1.5 meV per formula unit (6% of that difference), and HSE06's by up to 4 meV (1% of that one).", "A doped cell is one arrangement, and not an average over them. So the arrangement, and the cell's shape, can decide the sign of a change, and of a trend with the share.", "The learned potential slightly favours polar forms. Of the first 135 cells that were searched again from another seed, two ended lower, by 1 and 4 meV per formula unit. "], "the anatase phase's energy over the rutile one's, in meV per formula unit": {"r²SCAN+rVV10": 70.2, "PBEsol": 4.8, "LDA": 44.9, "HSE06": -13.0, "methods_agree_on_the_sign": "no"}, "the α-PbO₂-type phase's energy over the rutile one's, in meV per formula unit": {"r²SCAN+rVV10": -28.1, "PBEsol": -25.6, "LDA": -30.9, "HSE06": -11.2, "methods_agree_on_the_sign": "yes"}, "changes": {"from": "rutile TiO₂, stress-free", "the anatase phase's energy over the rutile one's, in meV per formula unit": {"r²SCAN+rVV10": 74.5, "PBEsol": 67.6, "LDA": 79.5, "HSE06": 78.3, "methods_agree_on_the_sign": "yes"}, "the α-PbO₂-type phase's energy over the rutile one's, in meV per formula unit": {"r²SCAN+rVV10": -1.5, "PBEsol": -3.2, "LDA": -2.4, "HSE06": -5.0, "methods_agree_on_the_sign": "too close to tell"}}, "each_phase_in_r²SCAN+rVV10": {"rutile": {"space_group": "Pmm2", "a_b_c_A": [4.62, 4.62, 3.021], "volume_per_formula_unit_A3": 32.23, "mean_bond_A_and_coordination": {"Ti": [1.946, 5.6], "Sb": [1.975, 5.9]}, "framework's_bonds": {"ideal": 66, "lost": 0, "new": 0}, "largest_shift_from_an_ideal_site_A": 0.22, "HSE06_gap_eV": 3.53}, "anatase": {"space_group": "P1", "a_b_c_A": [3.848, 3.86, 9.582], "volume_per_formula_unit_A3": 35.58, "mean_bond_A_and_coordination": {"Ti": [1.937, 5.5], "Sb": [1.975, 5.9]}, "framework's_bonds": {"ideal": 66, "lost": 0, "new": 0}, "largest_shift_from_an_ideal_site_A": 0.3, "HSE06_gap_eV": 4.34}, "α-PbO₂-type": {"space_group": "P1", "a_b_c_A": [4.59, 5.59, 4.956], "volume_per_formula_unit_A3": 31.79, "mean_bond_A_and_coordination": {"Ti": [1.926, 5.1], "Sb": [1.98, 5.9]}, "framework's_bonds": {"ideal": 66, "lost": 0, "new": 0}, "largest_shift_from_an_ideal_site_A": 0.22, "HSE06_gap_eV": 4.07}}, "run_times": ["a search with the learned potential PET-MAD, 3 runs (35 atoms): 197 to 299 s each on 16 vCPUs (AMD EPYC).", "a search with the learned potential PET-MAD, 3 runs (35 atoms): 182 to 362 s each on 32 vCPUs (AMD EPYC, Intel Xeon).", "PBEsol relaxation in VASP, 22 runs (35 atoms): 190 to 751 s each on 32 vCPUs (AMD EPYC, Intel Xeon).", "PBEsol forces on displaced atoms in VASP, 37 runs (35 atoms): 1,238 to 2,944 s each on 32 vCPUs (AMD EPYC, Intel Xeon).", "r²SCAN+rVV10 relaxation in VASP, 7 runs (35 atoms): 696 to 1,638 s each on 32 vCPUs (AMD EPYC, Intel Xeon).", "PBEsol permittivity and Born charges by perturbation theory in VASP, 5 runs (35 atoms): 1,506 to 3,808 s each on 32 vCPUs (AMD EPYC, Intel Xeon).", "r²SCAN+rVV10 forces on displaced atoms in VASP, 31 runs (35 atoms): 660 to 2,389 s each on 32 vCPUs (AMD EPYC, Intel Xeon).", "r²SCAN+rVV10 relaxation under constant forces in VASP, 4 runs (35 atoms): 949 to 1,647 s each on 32 vCPUs (AMD EPYC).", "r²SCAN+rVV10 levels on a fine mesh in VASP (35 atoms): 804 s on 32 vCPUs (AMD EPYC).", "PBEsol relaxation under constant forces in VASP, 3 runs (35 atoms): 399 to 564 s each on 32 vCPUs (AMD EPYC, Intel Xeon).", "PBEsol levels on a fine mesh in VASP, 4 runs (35 atoms): 290 to 544 s each on 32 vCPUs (AMD EPYC).", "LDA relaxation in VASP, 4 runs (35 atoms): 462 to 1,098 s each on 32 vCPUs (AMD EPYC, Intel Xeon).", "LDA forces on displaced atoms in VASP, 15 runs (35 atoms): 205 to 2,053 s each on 32 vCPUs (AMD EPYC, Intel Xeon).", "LDA permittivity and Born charges by perturbation theory in VASP, 2 runs (35 atoms): 1,386 to 3,483 s each on 32 vCPUs (AMD EPYC, Intel Xeon).", "LDA relaxation under constant forces in VASP, 3 runs (35 atoms): 416 to 928 s each on 32 vCPUs (AMD EPYC).", "LDA levels on a fine mesh in VASP (35 atoms): 247 s on 32 vCPUs (Intel Xeon).", "HSE06 single point in VASP, 3 runs (35 atoms): 970 to 1,560 s each on 32 vCPUs (AMD EPYC, Intel Xeon).", "dielectric-dependent hybrid single point in VASP (35 atoms): 1,789 s on 32 vCPUs (AMD EPYC)."]}